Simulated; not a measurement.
{"formula": "PbTiTeO6", "space_group": "P-31c", "property": "relaxed structure and formation energy", "method": {"name": "r²SCAN", "program": "dft", "known_error": "On oxides and halides in our tests, it missed measured formation enthalpies by 0.07 eV per atom and volumes by 1% on average. Its competing phases and elements may have used any of our builds. Put on one zero, their energies agreed within 0.13 meV per atom in nine of ten, but about one magnetic run in fifty ended in another state."}, "notes": ["A learned potential took the relaxation's first steps, and DFT finished it. No distortion of lower symmetry was looked for, except any that an order of spins or orbitals brings, so the crystal may be unstable against one.", "The values with spin–orbit coupling rest on a further run, with no atom moved. All the others leave it out. In our tests on four compounds of Pb, formation energies lay 0.12 eV per atom below measured enthalpies on average without the coupling, and 0.03 below with it.", "The hull is built from a list of measured and predicted phases of these elements, in the same method. Most of those were relaxed by a learned potential and then loosely by DFT, which in a few left the potential's cell as it was.", "In our tests the cohesive energies of 22 transition metals missed by 0.4 eV per atom on average, and a compound carries its elements' errors in proportion.", "Without spin–orbit coupling, which lowers free atoms of Tl, Pb, Bi and Po, the cohesive energy is too high.", "Our list of phases has no other structure of this formula, so none was compared.", "The gap in r²SCAN is typically 20 to 30% too narrow, by our tests."], "values": {"formation_energy_eV_per_atom": -1.928, "energy_above_hull_meV_per_atom": 0, "cohesive_energy_eV_per_atom": 4.91, "band_gap_eV": 1.73, "gap_is_direct": true, "least_direct_gap_eV": 1.73, "density_g_per_cm3": 6.27, "volume_Å3_per_atom": 14.08, "magnetic_order": "none", "formation_energy_with_spin_orbit_eV_per_atom": -1.879, "band_gap_with_spin_orbit_eV": 1.7, "least_direct_gap_with_spin_orbit_eV": 1.7, "dimensions_of_bonding": 3, "is_polar": false, "nearest_neighbours_Å": {"Te–O": 1.93, "Ti–O": 1.97, "Pb–O": 2.57}, "neighbours": {"Pb": "6 O at 2.57 Å [PbO₆ octahedron, angles 85 to 95°]", "Ti": "6 O at 1.97 Å [TiO₆ octahedron, angles 78 to 98°]", "Te": "6 O at 1.93 Å [TeO₆ octahedron, angles 80 to 98°]", "O": "1 Te at 1.93 Å, 1 Ti at 1.97 Å (Te–O–Ti 101°) and 1 Pb at 2.57 Å"}, "lowest_mixture_of_other_formulas": [{"formula": "PbTeO4", "space_group": "C2/c", "share_of_atoms": 0.667, "formation_energy_eV_per_atom": -1.194, "structure_is_from": "OQMD"}, {"formula": "TiO2", "space_group": "I4_1/amd", "share_of_atoms": 0.333, "formation_energy_eV_per_atom": -3.326, "structure_is_from": "the Materials Project"}], "energy_above_that_mixture_meV_per_atom": -23}, "structure": {"cell": {"a": 5.22, "c": 10.741}, "sites": [["Pb", "2b", 0, 0, 0], ["Ti", "2c", "1/3", "2/3", 0.25], ["Te", "2d", "2/3", "1/3", 0.25], ["O", "12i", 0.0056, 0.3872, 0.6494]], "relaxed_in": "r²SCAN", "before_relaxation": {"source": "a calculated one from the Alexandria database", "space_group": "P-31c", "cell": {"a": 5.281, "c": 10.855}, "sites": [["Pb", "2b", 0, 0, 0], ["Ti", "2c", "1/3", "2/3", 0.25], ["Te", "2d", "2/3", "1/3", 0.25], ["O", "12i", 0.0043, 0.3866, 0.6491]]}}, "notes_on_the_results": {"notes": ["Through its 6 O, Pb shares corners with 6 Ti and 6 Te. Through its 6 O, Ti shares edges with 3 Te, and corners with 6 Pb. Through its 6 O, Te shares edges with 3 Ti, and corners with 6 Pb.", "The formation energy is relative to fcc Pb, ω-Ti (lower in r²SCAN than its usual form), trigonal Te and O₂ molecules.", "The TiO₂ in the mixture lies 14 meV per atom below its usual form, which is in space group P4_2/mnm (COD 9001681).", "The relaxed crystal is itself among the listed phases, one from Alexandria.", "No moments survive from a start with parallel spins.", "The band gap is direct, at Γ."]}, "run_times": {"relaxation_and_ground_state": ["The learned potential PET-MAD, first guess at the structure, which DFT may not use (18 atoms): 13 s on 4 vCPUs (AMD EPYC).", "r²SCAN single point, 3 runs (18 atoms): from 5 s (32 k-points) to 15 s (48 k-points, spin-polarised) on 4 vCPUs, summing to 34 s.", "r²SCAN relaxation (18 atoms, 48 k-points, 5 steps): 13 s on 4 vCPUs (Intel Xeon 6975P-C).", "r²SCAN single point with band energies, 2 runs (18 atoms, 48 k-points): 7 s (bands at 3 k-points) and 13 s (bands at 35 k-points) on 4 vCPUs (Intel Xeon 6975P-C).", "r²SCAN+SOC single point with band energies (18 atoms, 32 k-points, bands at 7 k-points): 24 s on 4 vCPUs (Intel Xeon 6975P-C).", "Together these used 6.9 vCPU-minutes."]}}